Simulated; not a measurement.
{"formula": "Na3CuAs3", "space_group": "C2/m", "property": "band gap", "method": {"name": "HSE06, without phonons or spin–orbit coupling", "program": "dft", "known_error": "In our tests HSE06 closed several narrow gaps, of up to 0.3 eV, and an optical one of 0.75 eV. A zero can also be false where the real crystal has a lower symmetry."}, "structure": {"cell": {"a": 10.496, "b": 4.379, "c": 13.569, "beta": 111.62}, "sites": [["Na", "4i", 0.0227, 0, 0.3749], ["Na", "4i", 0.0991, 0, 0.918], ["Na", "4i", 0.251, 0, 0.2299], ["Cu", "4i", 0.2556, 0, 0.5951], ["As", "4i", 0.371, 0, 0.4617], ["As", "4i", 0.3907, 0, 0.9231], ["As", "4i", 0.4504, 0, 0.7648]], "relaxed_in": "r²SCAN", "starting_structure": "a calculated one from the Alexandria database"}, "values": {"band_gap_eV": 0.0}, "ground_state": {"method": "r²SCAN", "program": "dft", "energy_above_hull_meV_per_atom": 20, "band_gap_eV": 0.0, "magnetic_order": "none"}, "run_times": {"this_property": ["HSE06 single point with band energies (14 atoms, 64 k-points, bands at 7 k-points): 68 s on 16 vCPUs (AMD EPYC)."]}}